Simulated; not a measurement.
{"material": "ZrO2 with Y on 12.5% of the cation sites and compensating vacancies on 3.12% of the O sites, with the dopants filling adjacent cation planes in turn, normal to the polar phase's a axis, stress-free", "series": ["ZrO2 with 4 Y on cation sites and 2 anion vacancies, in a cell of 32 formula units, stress-free: the dopants' arrangement changes", "ZrO2 with 4 X on cation sites and 2 anion vacancies, in a cell of 32 formula units, with the dopants filling adjacent cation planes in turn, normal to the polar phase's a axis, stress-free: the element X changes"], "method": "Plane-wave PAW DFT in our DFT code, with static nuclei, in a neutral periodic cell of 32 formula units, Zr28Y4O62. Structures were searched with the learned potential PET-MAD, which also proposed the steps, and relaxed on r²SCAN+rVV10's forces at the k-point (¼, ¼, ¼). Values in r²SCAN, PBEsol and LDA are each relaxed again in that functional, on its own lattice, and HSE06's are single points on the r²SCAN+rVV10 structures. Energies, gaps and charges are taken on four k-points that include Γ, after a search for lower electronic states, which also tries spin in the main method, and in the others if the gap is narrow. A gap is between the last filled and the first empty level there, a defect's included. The smooth cutoff is centred at 570 eV, or 510 eV in HSE06. The cell's edges are free and its angles held. The polar phase's long axis is a, its polar and spacer layers alternate along b, and its polar axis is c. Space groups are those of the pure oxides. The starting state was tested for a plateau by relaxing its atoms further, towards 0.001 eV/Å, and then its cell if they moved, and any fall of over 0.5 meV per formula unit was kept. The reversed states and any minimum on a route weren't tested so. Coordinations are Hoppe's effective ones, with their weighted bond lengths. The dopants' and vacancies' sites aren't searched again in the reversed state, so it can differ in energy. Uniform reversal is a climbing elastic band on which the rows of anions along c are held in step, as is the ions' net shift along a and b. The atoms are otherwise free. A barrier is its top over the starting state. That top wasn't tested for a second unstable direction, so a lower way may lie beside it. The polarisation is half the charge that a reversal moves along c, by Berry phases. Those phases, and the images' and the reversed state's energies, are at (¼, ¼, ¼). The steepest slope is the field along c at which the band's own path would run downhill throughout. Nothing is relaxed in a field, so it only estimates the intrinsic coercive field. Real films switch by nuclei and moving walls, at lower fields. The free path holds no atoms, and its barrier depends on the cell's size. It was searched with PET-MAD, on which its way between the saddles rests. The other methods have only the saddle that is highest in the main one.", "known_errors": ["The checks against measurements give mean differences, for r²SCAN+rVV10 unless another method is named. Our marks were set beforehand. A value's is in brackets, and changes between compositions or stresses have to be within 50% of their size, with 80% going the right way.", "The polarisation by the tetragonal route, against spontaneous ones inferred from Y-doped HfO2 films: 12% off on 3 values (mark 20%). This met our marks.", "That polarisation, against √3 times the remanent one of (111) HfO2 films with Ce, Y or Zr: 2.1 times as large on 5 values (mark 20%); the changes are 46% off; 2 of 2 go the right way. This missed our marks. A remanent value counts only the part of a film that is polar and switches.", "The steepest slope of a uniform reversal's energy against its polarisation, on the route where it's least, against the coercive fields along c of (111) HfO2 films with Ce, Y or Zr: 7.7 times as large on 5 values (mark 50%). This missed our marks. Films switch by nuclei and moving walls.", "Barriers have no measured values. Other dopants weren't checked, nor the effects of vacancies or strain.", "VASP's r²SCAN+rVV10 differs by 4% on 22 barriers (of 74 meV per formula unit on average).", "In undoped crystals, on 24 barriers (of 106 meV per formula unit on average), the differences from the RPA are 5% for r²SCAN+rVV10, 7% for r²SCAN, 5% for PBEsol, 9% for LDA and 12% for HSE06.", "The free path is searched twice, the second time harder, and the lower sound one is kept. ", "Our DFT code warns that the Berry phases' mesh is coarse, but 2×2×4 k-points changed 15 polarisations by 0.3% at most.", "Another quasi-random arrangement of the dopants changed 48 uniform barriers by 11% on average, and 37 meV per formula unit at most."], "doubts": ["Some of these results are doubtful; see the notes after them."], "starting_state": {"r²SCAN+rVV10": {"a_b_c_A": [5.258, 5.114, 5.119], "volume_per_cation_site_A3": 34.41, "by_element": {"Y": {"coordination": 6.7, "bond_A": 2.286, "bader_charge_e": 2.25}, "Zr": {"coordination": 6.6, "bond_A": 2.143, "bader_charge_e": 2.69}, "O": {"coordination": 3.4, "bond_A": 2.156, "bader_charge_e": -1.36}}, "mean_anion_shifts_from_fluorite_A": {"tetragonal_along_a": 0.288, "polar_along_c": 0.215, "antipolar_along_c": 0.205}}, "gap_eV": {"r²SCAN+rVV10": 4.24, "HSE06": 5.34}}, "uniform_reversal": {"by the tetragonal structure": {"motion": "The threefold oxygens go back through their fluorite sites, and the same layers end polar.", "barrier_meV_per_formula_unit": {"r²SCAN+rVV10": 12.4, "r²SCAN": 16.6, "PBEsol": 12.0, "LDA": 6.8, "HSE06": 14.4}, "polarisation_uC_per_cm2": {"r²SCAN+rVV10": 31.1, "r²SCAN": 30.1, "PBEsol": 31.5, "LDA": 31.8}, "steepest_slope_as_a_field_there_and_back_MV_per_cm": {"r²SCAN+rVV10": [7.1, 6.8], "r²SCAN": [9.8, 7.8], "PBEsol": [6.9, 6.8], "LDA": [8.6, 9.4]}, "reversed_state's_energy_meV_per_formula_unit": {"r²SCAN+rVV10": 0.0, "r²SCAN": 0.0, "PBEsol": 0.0, "LDA": 0.0}, "r²SCAN+rVV10": {"tetragonal_minimum": "yes", "note": "A structure on the way lies below both polar states, so they're only metastable against it.", "anions'_mean_travel_against_the_cations_A": 0.346, "effective_charge_of_an_anion_over_that_travel_e": -1.99, "images": {"charge_switched_uC_per_cm2": [0.0, 3.9, 8.0, 12.9, 18.5, 24.6, 31.6, 37.3, 43.2, 49.3, 53.8, 58.0, 62.1], "energy_meV_per_formula_unit": [0.0, 3.4, 9.4, 12.4, 8.7, 0.0, -5.0, -1.4, 5.0, 8.1, 6.3, 2.3, 0.0], "largest_force_left_eV_per_A": 0.03}}, "top": {"r²SCAN+rVV10": {"a_b_c_A": [5.23, 5.123, 5.118], "volume_per_cation_site_A3": 34.28, "by_element": {"Y": {"coordination": 6.8, "bond_A": 2.286, "bader_charge_e": 2.25}, "Zr": {"coordination": 6.5, "bond_A": 2.144, "bader_charge_e": 2.69}, "O": {"coordination": 3.3, "bond_A": 2.156, "bader_charge_e": -1.36}}, "mean_anion_shifts_from_fluorite_A": {"tetragonal_along_a": 0.245, "polar_along_c": 0.135, "antipolar_along_c": 0.117}}, "gap_eV": {"r²SCAN+rVV10": 4.36, "HSE06": 5.46}}}, "with the layers changing roles": {"motion": "The spacer layers turn polar as the polar ones turn into spacers. Halfway is the Pbcn structure, or the tetragonal one where the antipolar shift vanishes.", "barrier_meV_per_formula_unit": {"r²SCAN+rVV10": 44.3, "r²SCAN": 43.7, "PBEsol": 40.6, "LDA": 39.0, "HSE06": 44.5}, "polarisation_uC_per_cm2": {"r²SCAN+rVV10": 38.8, "r²SCAN": 37.8, "PBEsol": 39.1, "LDA": 38.9}, "steepest_slope_as_a_field_there_and_back_MV_per_cm": {"r²SCAN+rVV10": [7.1, 4.8], "r²SCAN": [6.8, 5.6], "PBEsol": [6.6, 4.7], "LDA": [6.8, 2.5]}, "reversed_state's_energy_meV_per_formula_unit": {"r²SCAN+rVV10": 34.3, "r²SCAN": 31.8, "PBEsol": 31.1, "LDA": 36.0}, "antipolar_shift_near_halfway_A": {"r²SCAN+rVV10": 0.03, "r²SCAN": 0.03, "PBEsol": 0.03, "LDA": 0.03}, "r²SCAN+rVV10": {"anions'_mean_travel_against_the_cations_A": 0.435, "effective_charge_of_an_anion_over_that_travel_e": -1.98, "images": {"charge_switched_uC_per_cm2": [0.0, 4.4, 8.8, 13.8, 19.3, 25.3, 31.5, 38.4, 44.8, 49.5, 54.0, 59.0, 63.4, 67.2, 70.9, 74.3, 77.7], "energy_meV_per_formula_unit": [0.0, 2.6, 8.3, 15.2, 20.5, 23.4, 23.5, 22.6, 25.2, 31.4, 37.9, 42.7, 44.2, 42.8, 39.3, 35.9, 34.3], "largest_force_left_eV_per_A": 0.08}}, "top": {"r²SCAN+rVV10": {"a_b_c_A": [5.254, 5.123, 5.124], "volume_per_cation_site_A3": 34.48, "by_element": {"Y": {"coordination": 6.7, "bond_A": 2.284, "bader_charge_e": 2.24}, "Zr": {"coordination": 6.4, "bond_A": 2.14, "bader_charge_e": 2.68}, "O": {"coordination": 3.3, "bond_A": 2.153, "bader_charge_e": -1.36}}, "mean_anion_shifts_from_fluorite_A": {"tetragonal_along_a": 0.264, "polar_along_c": -0.128, "antipolar_along_c": 0.108}}, "gap_eV": {"r²SCAN+rVV10": 3.65, "HSE06": 4.74}}}, "across the cation planes": {"motion": "The threefold oxygens go on through a plane of cations, by the Pbcm structure. That moves charge the opposite way to the other two routes.", "barrier_meV_per_formula_unit": {"r²SCAN+rVV10": 147.4, "r²SCAN": 154.7, "PBEsol": 146.5, "LDA": 150.7, "HSE06": 171.5}, "polarisation_uC_per_cm2": {"r²SCAN+rVV10": 68.2, "r²SCAN": 68.6, "PBEsol": 68.1, "LDA": 70.4}, "steepest_slope_as_a_field_there_and_back_MV_per_cm": {"r²SCAN+rVV10": [17.4, 16.1], "r²SCAN": [18.4, 16.3], "PBEsol": [18.1, 16.2], "LDA": [18.2, 17.9]}, "reversed_state's_energy_meV_per_formula_unit": {"r²SCAN+rVV10": 13.9, "r²SCAN": 13.2, "PBEsol": 13.0, "LDA": 15.0}, "r²SCAN+rVV10": {"anions'_mean_travel_against_the_cations_A": 0.755, "effective_charge_of_an_anion_over_that_travel_e": -2.0, "images": {"charge_switched_uC_per_cm2": [0.0, 8.7, 18.3, 31.1, 47.6, 66.5, 84.9, 101.0, 114.9, 127.0, 136.3], "energy_meV_per_formula_unit": [0.0, 7.4, 30.2, 75.3, 126.9, 147.3, 134.7, 103.0, 59.9, 23.1, 13.9], "largest_force_left_eV_per_A": 0.06}}, "top": {"r²SCAN+rVV10": {"a_b_c_A": [5.316, 5.041, 5.066], "volume_per_cation_site_A3": 33.94, "by_element": {"Y": {"coordination": 6.0, "bond_A": 2.252, "bader_charge_e": 2.23}, "Zr": {"coordination": 6.1, "bond_A": 2.128, "bader_charge_e": 2.67}, "O": {"coordination": 3.1, "bond_A": 2.129, "bader_charge_e": -1.35}}, "mean_anion_shifts_from_fluorite_A": {"tetragonal_along_a": 0.329, "polar_along_c": 0.575, "antipolar_along_c": 0.572}}, "gap_eV": {"r²SCAN+rVV10": 3.86, "HSE06": 4.93}}}}, "easiest_uniform_route": {"r²SCAN+rVV10": "by the tetragonal structure", "r²SCAN": "by the tetragonal structure", "LDA": "by the tetragonal structure", "HSE06": "by the tetragonal structure"}, "lowest_free_path_found": {"search": "PET-MAD relaxed 14 paths, towards 3 reversed states. The one that was kept, by its r²SCAN+rVV10 top, began as the route by the tetragonal structure, taken as a moving front. It has 3 high summits in PET-MAD, of which r²SCAN+rVV10 refined 2.", "barrier_meV_per_formula_unit": {"r²SCAN+rVV10": 7.0, "r²SCAN": 8.0, "PBEsol": 6.6, "LDA": 4.0, "HSE06": 7.9}, "r²SCAN+rVV10": {"barrier_eV_per_cell": 0.22, "barrier_over_the_lowest_uniform_one": 0.56, "rows_of_oxygen_at_the_top": {"under a fifth of the way": 0, "on their way": 4, "over four fifths of the way": 4}}, "top": {"r²SCAN+rVV10": {"a_b_c_A": [5.238, 5.122, 5.121], "volume_per_cation_site_A3": 34.34, "by_element": {"Y": {"coordination": 6.8, "bond_A": 2.289, "bader_charge_e": 2.25}, "Zr": {"coordination": 6.5, "bond_A": 2.142, "bader_charge_e": 2.69}, "O": {"coordination": 3.3, "bond_A": 2.155, "bader_charge_e": -1.36}}, "mean_anion_shifts_from_fluorite_A": {"tetragonal_along_a": 0.234, "polar_along_c": -0.062, "antipolar_along_c": -0.045}}, "gap_eV": {"r²SCAN+rVV10": 4.33, "HSE06": 5.44}}}, "r²SCAN+rVV10_structure_at_the_top_by_the_tetragonal_structure": {"cell_A": [[10.461, 0.0, 0.0], [0.0, 10.246, 0.0], [0.0, 0.0, 10.235]], "fractional_positions": {"Y": "0.9922 0.0042 0.0044; 0.0092 0.0086 0.5056; 0.9924 0.2509 0.2594; 0.9993 0.7466 0.7520", "Zr": "0.9951 0.2420 0.7594; 0.0001 0.5023 0.0038; 0.0093 0.4969 0.5175; 0.9911 0.7342 0.2561; 0.2520 0.0098 0.2649; 0.2438 0.9974 0.7531; 0.2541 0.2319 0.0038; 0.2586 0.2469 0.5045; 0.2360 0.5050 0.2553; 0.2438 0.4902 0.7644; 0.2595 0.7382 0.9940; 0.2610 0.7407 0.5220; 0.5061 0.0046 0.9977; 0.5134 0.0066 0.5012; 0.4859 0.2499 0.2496; 0.4959 0.2453 0.7542; 0.5073 0.5031 0.0006; 0.5027 0.4989 0.5066; 0.4801 0.7465 0.2498; 0.4987 0.7518 0.7569; 0.7361 0.0188 0.2464; 0.7518 0.9977 0.7491; 0.7571 0.2474 0.0035; 0.7567 0.2519 0.5069; 0.7360 0.5121 0.2543; 0.7456 0.4995 0.7542; 0.7549 0.7449 0.9980; 0.7363 0.7447 0.5163", "O": "0.1429 0.1130 0.1303; 0.1299 0.1380 0.3848; 0.1498 0.1290 0.6358; 0.1126 0.1307 0.8779; 0.0831 0.4144 0.1575; 0.1641 0.3934 0.4077; 0.0951 0.3796 0.6554; 0.1606 0.3792 0.9074; 0.1366 0.6610 0.1397; 0.0970 0.6322 0.3936; 0.1522 0.6170 0.6368; 0.1151 0.6202 0.8899; 0.1020 0.8874 0.3306; 0.1252 0.8712 0.6212; 0.1518 0.8773 0.8960; 0.3912 0.1120 0.1338; 0.3674 0.1209 0.3859; 0.4001 0.1184 0.6330; 0.3589 0.1096 0.8827; 0.3236 0.3508 0.1585; 0.4105 0.3636 0.4009; 0.3484 0.3673 0.6501; 0.4101 0.3552 0.9047; 0.3862 0.6130 0.1272; 0.3476 0.6244 0.3773; 0.3963 0.6278 0.6257; 0.3653 0.6115 0.8752; 0.3207 0.8582 0.1484; 0.3964 0.8738 0.3937; 0.3604 0.8679 0.6506; 0.4046 0.8576 0.9022; 0.6305 0.1446 0.1272; 0.6076 0.1419 0.3791; 0.6476 0.1228 0.6278; 0.6084 0.1325 0.8791; 0.5757 0.4032 0.1603; 0.6629 0.4024 0.4072; 0.5956 0.3782 0.6463; 0.6576 0.3914 0.9021; 0.6369 0.6440 0.1376; 0.5909 0.6431 0.3901; 0.6378 0.6247 0.6408; 0.6100 0.6370 0.8893; 0.5870 0.8936 0.1463; 0.6733 0.8963 0.3959; 0.6043 0.8733 0.6339; 0.6456 0.8847 0.8852; 0.8729 0.1272 0.1294; 0.8532 0.1147 0.3844; 0.8933 0.1264 0.6373; 0.8533 0.1196 0.8775; 0.8261 0.3752 0.1485; 0.9031 0.3740 0.4113; 0.8435 0.3621 0.6585; 0.9117 0.3569 0.9066; 0.8856 0.6232 0.1215; 0.8444 0.6569 0.3684; 0.8828 0.6149 0.6199; 0.8550 0.6123 0.8794; 0.8634 0.8732 0.1682; 0.8547 0.8739 0.6210; 0.8832 0.8630 0.8919"}}, "notes_on_the_results": {"doubts": ["The cell that is listed as the polar phase is strongly distorted, and lies 34% of the way to the tetragonal phase. The other energies count from it.", "On the route by the tetragonal structure, in r²SCAN+rVV10, r²SCAN, PBEsol and LDA, an atom ends on another site than its own, as when it fills a vacancy. That hop is part of the route's energies and of the charge that it moves.", "On the route across the cation planes, in r²SCAN+rVV10, r²SCAN, PBEsol and LDA, an atom ends on another site than its own, as when it fills a vacancy. That hop is part of the route's energies and of the charge that it moves."]}, "run_times": ["tighter r²SCAN+rVV10 relaxations of the phases in our DFT code, 4 runs (94 atoms): 61 to 181 s each on 8 vCPUs (AMD EPYC, Intel Xeon).", "one route's r²SCAN+rVV10 relaxations and elastic bands in our DFT code, with starts and steps from PET-MAD, 3 runs (94 atoms): 555 to 2,986 s each on 8 vCPUs (AMD EPYC, Intel Xeon).", "a search for paths with PET-MAD, and its r²SCAN+rVV10 saddles in our DFT code, 2 runs (94 atoms): 836 to 1,308 s each on 16 vCPUs (Intel Xeon).", "r²SCAN+rVV10 single points in our DFT code, with a search for lower electronic states and Bader charges (94 atoms): 1,583 s on 8 vCPUs (Intel Xeon).", "the phases, bands and saddle relaxed again in r²SCAN, in our DFT code, with steps from PET-MAD (94 atoms): 2,083 s on 8 vCPUs (Intel Xeon).", "tighter r²SCAN relaxations of the phases in our DFT code (94 atoms): 286 s on 8 vCPUs (Intel Xeon).", "r²SCAN single points in our DFT code, with a search for lower electronic states (94 atoms): 512 s on 8 vCPUs (AMD EPYC).", "the phases, bands and saddle relaxed again in PBEsol, in our DFT code, with steps from PET-MAD (94 atoms): 1,386 s on 8 vCPUs (Intel Xeon).", "tighter PBEsol relaxations of the phases in our DFT code (94 atoms): 127 s on 8 vCPUs (AMD EPYC).", "PBEsol single points in our DFT code, with a search for lower electronic states (94 atoms): 147 s on 8 vCPUs (Intel Xeon).", "the phases, bands and saddle relaxed again in LDA, in our DFT code, with steps from PET-MAD (94 atoms): 1,692 s on 8 vCPUs (Intel Xeon).", "tighter LDA relaxations of the phases in our DFT code (94 atoms): 116 s on 8 vCPUs (Intel Xeon).", "LDA single points in our DFT code, with a search for lower electronic states (94 atoms): 119 s on 8 vCPUs (AMD EPYC).", "HSE06 single points in our DFT code, with a search for lower electronic states (94 atoms): 2,390 s on 16 vCPUs (AMD EPYC).", "r²SCAN+rVV10 single points in our DFT code, with a search for lower electronic states and Berry phases (94 atoms): 2,517 s on 8 vCPUs (Intel Xeon).", "r²SCAN single points in our DFT code, with a search for lower electronic states and Berry phases (94 atoms): 1,998 s on 8 vCPUs (Intel Xeon).", "PBEsol single points in our DFT code, with a search for lower electronic states and Berry phases (94 atoms): 1,161 s on 8 vCPUs (Intel Xeon).", "LDA single points in our DFT code, with a search for lower electronic states and Berry phases (94 atoms): 577 s on 8 vCPUs (Intel Xeon)."]}